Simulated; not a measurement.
{"formula": "CaCuAgSi2", "space_group": "I-4m2", "property": "Bader charges", "method": {"name": "r²SCAN, with Bader's analysis of the density", "program": "our DFT code", "known_error": "In our tests on over 100 crystals, our DFT code's and VASP's mean charges of an element differed by 0.01 e in the median, and by about 0.3 e at most, in perchlorates, where our DFT code's match a calculation with all the electrons."}, "notes": ["A Bader charge is not an oxidation state: in a salt it's usually smaller, and in an alloy it also counts how the atoms share the space.", "Our own script averages the atoms' charges, and gives any maximum of the density on a bond between two like atoms of a non-metal or metalloid to those atoms.", "Electrons between the atoms, as in an electride, count as an atom's unless the density has a maximum there."], "structure": {"cell": {"a": 4.147, "c": 10.228}, "sites": [["Ca", "2a", 0, 0, 0], ["Cu", "2c", 0, 0.5, 0.25], ["Ag", "2d", 0, 0.5, 0.75], ["Si", "4e", 0, 0, 0.3869]], "relaxed_in": "r²SCAN", "starting_structure": "a calculated one from the Open Quantum Materials Database"}, "values": {"mean_charges_e": {"Ca": 1.4, "Cu": -0.15, "Ag": -0.49, "Si": -0.38}, "mean_basin_volumes_Å3": {"Ca": 13.4, "Cu": 15.4, "Ag": 20.0, "Si": 19.6}}, "ground_state": {"method": "r²SCAN", "program": "our DFT code", "energy_above_hull_meV_per_atom": 41, "magnetic_order": "none"}, "run_times": {"this_property": ["Our DFT code, r²SCAN single point with Bader charges (5 atoms, 972 k-points): 15 s on 4 vCPUs (AMD EPYC)."]}}